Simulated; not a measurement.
{"formula": "ScBi", "space_group": "Fm-3m", "property": "Bader charges", "method": {"name": "r²SCAN+rVV10, with Bader's analysis of the density", "program": "our DFT code", "known_error": "In our tests on over 100 crystals, our DFT code's and VASP's mean charges of an element differed by 0.01 e in the median, and by about 0.3 e at most, in perchlorates, where our DFT code's match a calculation with all the electrons."}, "notes": ["A Bader charge is not an oxidation state: in a salt it's usually smaller, and in an alloy it also counts how the atoms share the space.", "Our own script averages the atoms' charges, and gives any maximum of the density on a bond between two like atoms of a non-metal or metalloid to those atoms.", "Electrons between the atoms, as in an electride, count as an atom's unless the density has a maximum there.", "The values leave out spin–orbit coupling.", "The remaining notes are on the crystal's structure and ground state.", "A real form can lie above another if it is made at high pressure or temperature. DFT can also misrank two forms, as r²SCAN puts rutile above anatase, and hcp Co above bcc."], "structure": {"cell": {"a": 5.983}, "sites": [["Sc", "4a", 0, 0, 0], ["Bi", "4b", 0.5, 0.5, 0.5]], "relaxed_in": "r²SCAN+rVV10", "starting_structure": "a calculated one from the Materials Project"}, "values": {"mean_charges_e": {"Sc": 1.55, "Bi": -1.55}, "mean_basin_volumes_Å3": {"Sc": 12.7, "Bi": 40.8}}, "ground_state": {"method": "r²SCAN+rVV10", "program": "our DFT code", "energy_above_hull_meV_per_atom": 6, "magnetic_order": "none"}, "notes_on_the_results": {"notes": ["The remaining notes are on the crystal's structure and ground state.", "The crystal lies 6 meV per atom above another structure of this formula, one from our own calculations in space group P6_3/mmc."]}, "run_times": {"this_property": ["Our DFT code, r²SCAN+rVV10 single point with Bader charges (2 atoms, 16×16×16 k-mesh): 3 s on 4 vCPUs (AMD EPYC)."]}}